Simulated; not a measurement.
{"series": "recombinative desorption, as the reaction changes (crystal: Si; face: (001)-2×1; cover of the other sites: H; site: facing atoms of two dimer rows)", "what_changes": "the reaction", "about": "These values are gathered from the members' own records, and the series may have further members that aren't given here. A pair of members is compared in the methods that have both. The methods disagree on it if two put it in opposite orders, each by more than any stated margin, and it's otherwise too close to tell if one is within that margin. Signs are counted likewise. A percentage is null where the mean size is within the margin. Agreement between methods doesn't show that they're right.", "quantities": [{"quantity": "the barrier from the lowest earlier minimum on the surface to the saddle, in eV", "methods_and_checks": [{"for": ["Br* + H* → HBr(g), at facing atoms of two dimer rows (Si–Br and Si–H)", "CH₃* + H* → CH₄(g), at facing atoms of two dimer rows (Si–CH₃ and Si–H)", "I* + H* → HI(g), at facing atoms of two dimer rows (Si–I and Si–H)"], "about": "Plane-wave PAW DFT on slabs in VASP 6.6.1, with no zero-point terms. A learned potential proposed the structures, r²SCAN+rVV10 converged them, and any other method is a single point on those. This sort of step missed our check against measurements. Against 6 measured barriers to the desorption of H₂ from Si, Ge and diamond, and of HCl and HBr from Ge, with zero-point terms added and the lowest of our mechanisms for each, r²SCAN+rVV10 was off by 0.33 eV on average (15% of their mean size), and too high in 4. On the same structures the error was 0.34 eV (15%) in HSE06-D3(BJ), 0.43 eV (19%) in rev-vdW-DF2, 0.49 eV (21%) in RPBE. Of 8 differences over 0.3 eV between those cases, r²SCAN+rVV10 had the right sign in 8, and was off by 0.63 eV (39%) on average. Most of the references rest on desorption peaks with an assumed prefactor, and are uncertain by about 15%. The largest misses, on diamond, are each for one mechanism. These checks, and any counts of repeated searches, are from calculations in our DFT code, another code. On our DFT code's structures for 81 cases, VASP's barriers and energies differed from that code's by a mean 0.016 eV in r²SCAN+rVV10 (1.4% of their mean size), by 0.009 eV or less in HSE06-D3(BJ) and RPBE (under 1%), and by 0.031 eV in rev-vdW-DF2 (3%). In the 38 quickest of 64 cases that were repeated whole, r²SCAN+rVV10's values differed by a median 0.013 eV (1%). But three of those searches ended with another path or site, and had values up to fourfold, or 1.5 eV, apart. RPBE has no dispersion term, so can put a state that dispersion binds, as it does a large adsorbed molecule, far too high. The methods' agreement is therefore also counted without it."}, {"for": ["F* + H* → HF(g), at facing atoms of two dimer rows (Si–F and Si–H)"], "about": "Plane-wave PAW DFT on slabs in VASP 6.6.1, with no zero-point terms. A learned potential proposed the structures, r²SCAN+rVV10 converged them, and any other method is a single point on those. This sort of step missed our check against measurements. Against 6 measured barriers to the desorption of H₂ from Si, Ge and diamond, and of HCl and HBr from Ge, with zero-point terms added and the lowest of our mechanisms for each, r²SCAN+rVV10 was off by 0.33 eV on average (15% of their mean size), and too high in 4. On the same structures the error was 0.34 eV (15%) in HSE06-D3(BJ), 0.43 eV (19%) in rev-vdW-DF2, 0.49 eV (21%) in RPBE. Of 8 differences over 0.3 eV between those cases, r²SCAN+rVV10 had the right sign in 8, and was off by 0.63 eV (39%) on average. Most of the references rest on desorption peaks with an assumed prefactor, and are uncertain by about 15%. The largest misses, on diamond, are each for one mechanism. These checks, and any counts of repeated searches, are from calculations in our DFT code, another code. On our DFT code's structures for 81 cases, VASP's barriers and energies differed from that code's by a mean 0.016 eV in r²SCAN+rVV10 (1.4% of their mean size), by 0.009 eV or less in HSE06-D3(BJ) and RPBE (under 1%), and by 0.031 eV in rev-vdW-DF2 (3%). In the 38 quickest of 64 cases that were repeated whole, r²SCAN+rVV10's values differed by a median 0.013 eV (1%). But three of those searches ended with another path or site, and had values up to fourfold, or 1.5 eV, apart. RPBE has no dispersion term, so can put a state that dispersion binds, as it does a large adsorbed molecule, far too high. The methods' agreement is therefore also counted without it. A value “on a cluster” is a hybrid's on the slab, corrected to the named method on a cluster that is cut from it, and so isn't independent of that hybrid's."}], "members": [{"member": "Br* + H* → HBr(g), at facing atoms of two dimer rows (Si–Br and Si–H)", "note": "The path rises with no saddle."}, {"member": "CH₃* + H* → CH₄(g), at facing atoms of two dimer rows (Si–CH₃ and Si–H)", "r²SCAN+rVV10": 2.9, "HSE06-D3(BJ)": 3.01, "rev-vdW-DF2": 2.66, "RPBE": 2.85}, {"member": "F* + H* → HF(g), at facing atoms of two dimer rows (Si–F and Si–H)", "r²SCAN+rVV10": 3.34, "HSE06-D3(BJ)": 3.28, "rev-vdW-DF2": 2.97, "RPBE": 3.05, "ωB97M-V on a cluster": 3.54}, {"member": "I* + H* → HI(g), at facing atoms of two dimer rows (Si–I and Si–H)", "note": "No path was found."}], "agreement": {"margin": 0.03, "all methods but RPBE and ωB97M-V on a cluster": {"on_each_member's_sign": {"agree": 2, "disagree": 0}, "on_each_pair's_order": {"agree": 1, "disagree": 0}}, "all methods": {"on_each_member's_sign": {"agree": 2, "disagree": 0}, "on_each_pair's_order": {"agree": 1, "disagree": 0}}, "HSE06-D3(BJ) against r²SCAN+rVV10": {"on_each_member's_sign": {"agree": 2, "disagree": 0}, "on_each_pair's_order": {"agree": 1, "disagree": 0}, "mean_difference": 0.025, "mean_absolute_difference_as_percent_of_the_mean_size": 2.7, "mean_absolute_difference_in_changes_between_members_as_percent_of_their_mean_size": 38.6}, "rev-vdW-DF2 against r²SCAN+rVV10": {"on_each_member's_sign": {"agree": 2, "disagree": 0}, "on_each_pair's_order": {"agree": 1, "disagree": 0}, "mean_difference": -0.305, "mean_absolute_difference_as_percent_of_the_mean_size": 9.8, "mean_absolute_difference_in_changes_between_members_as_percent_of_their_mean_size": 29.5}, "RPBE against r²SCAN+rVV10": {"on_each_member's_sign": {"agree": 2, "disagree": 0}, "on_each_pair's_order": {"agree": 1, "disagree": 0}, "mean_difference": -0.17, "mean_absolute_difference_as_percent_of_the_mean_size": 5.4, "mean_absolute_difference_in_changes_between_members_as_percent_of_their_mean_size": 54.5}}}, {"quantity": "the largest rise on the whole way from the reactants to the products, any desorption included, in eV", "methods_and_checks": [{"for": ["Br* + H* → HBr(g), at facing atoms of two dimer rows (Si–Br and Si–H)", "CH₃* + H* → CH₄(g), at facing atoms of two dimer rows (Si–CH₃ and Si–H)", "I* + H* → HI(g), at facing atoms of two dimer rows (Si–I and Si–H)"], "about": "Plane-wave PAW DFT on slabs in VASP 6.6.1, with no zero-point terms. A learned potential proposed the structures, r²SCAN+rVV10 converged them, and any other method is a single point on those. This sort of step missed our check against measurements. Against 6 measured barriers to the desorption of H₂ from Si, Ge and diamond, and of HCl and HBr from Ge, with zero-point terms added and the lowest of our mechanisms for each, r²SCAN+rVV10 was off by 0.33 eV on average (15% of their mean size), and too high in 4. On the same structures the error was 0.34 eV (15%) in HSE06-D3(BJ), 0.43 eV (19%) in rev-vdW-DF2, 0.49 eV (21%) in RPBE. Of 8 differences over 0.3 eV between those cases, r²SCAN+rVV10 had the right sign in 8, and was off by 0.63 eV (39%) on average. Most of the references rest on desorption peaks with an assumed prefactor, and are uncertain by about 15%. The largest misses, on diamond, are each for one mechanism. These checks, and any counts of repeated searches, are from calculations in our DFT code, another code. On our DFT code's structures for 81 cases, VASP's barriers and energies differed from that code's by a mean 0.016 eV in r²SCAN+rVV10 (1.4% of their mean size), by 0.009 eV or less in HSE06-D3(BJ) and RPBE (under 1%), and by 0.031 eV in rev-vdW-DF2 (3%). In the 38 quickest of 64 cases that were repeated whole, r²SCAN+rVV10's values differed by a median 0.013 eV (1%). But three of those searches ended with another path or site, and had values up to fourfold, or 1.5 eV, apart. RPBE has no dispersion term, so can put a state that dispersion binds, as it does a large adsorbed molecule, far too high. The methods' agreement is therefore also counted without it."}, {"for": ["F* + H* → HF(g), at facing atoms of two dimer rows (Si–F and Si–H)"], "about": "Plane-wave PAW DFT on slabs in VASP 6.6.1, with no zero-point terms. A learned potential proposed the structures, r²SCAN+rVV10 converged them, and any other method is a single point on those. This sort of step missed our check against measurements. Against 6 measured barriers to the desorption of H₂ from Si, Ge and diamond, and of HCl and HBr from Ge, with zero-point terms added and the lowest of our mechanisms for each, r²SCAN+rVV10 was off by 0.33 eV on average (15% of their mean size), and too high in 4. On the same structures the error was 0.34 eV (15%) in HSE06-D3(BJ), 0.43 eV (19%) in rev-vdW-DF2, 0.49 eV (21%) in RPBE. Of 8 differences over 0.3 eV between those cases, r²SCAN+rVV10 had the right sign in 8, and was off by 0.63 eV (39%) on average. Most of the references rest on desorption peaks with an assumed prefactor, and are uncertain by about 15%. The largest misses, on diamond, are each for one mechanism. These checks, and any counts of repeated searches, are from calculations in our DFT code, another code. On our DFT code's structures for 81 cases, VASP's barriers and energies differed from that code's by a mean 0.016 eV in r²SCAN+rVV10 (1.4% of their mean size), by 0.009 eV or less in HSE06-D3(BJ) and RPBE (under 1%), and by 0.031 eV in rev-vdW-DF2 (3%). In the 38 quickest of 64 cases that were repeated whole, r²SCAN+rVV10's values differed by a median 0.013 eV (1%). But three of those searches ended with another path or site, and had values up to fourfold, or 1.5 eV, apart. RPBE has no dispersion term, so can put a state that dispersion binds, as it does a large adsorbed molecule, far too high. The methods' agreement is therefore also counted without it. A value “on a cluster” is a hybrid's on the slab, corrected to the named method on a cluster that is cut from it, and so isn't independent of that hybrid's."}], "members": [{"member": "Br* + H* → HBr(g), at facing atoms of two dimer rows (Si–Br and Si–H)", "note": "No saddle was found.", "r²SCAN+rVV10": 3.28, "HSE06-D3(BJ)": 3.3, "rev-vdW-DF2": 3.26, "RPBE": 2.84}, {"member": "CH₃* + H* → CH₄(g), at facing atoms of two dimer rows (Si–CH₃ and Si–H)", "r²SCAN+rVV10": 2.9, "HSE06-D3(BJ)": 3.01, "rev-vdW-DF2": 2.66, "RPBE": 2.85}, {"member": "F* + H* → HF(g), at facing atoms of two dimer rows (Si–F and Si–H)", "r²SCAN+rVV10": 3.37, "HSE06-D3(BJ)": 3.28, "rev-vdW-DF2": 3.28, "RPBE": 3.05, "ωB97M-V on a cluster": 3.54}, {"member": "I* + H* → HI(g), at facing atoms of two dimer rows (Si–I and Si–H)", "note": "No path was found."}], "agreement": {"margin": 0.03, "all methods but RPBE and ωB97M-V on a cluster": {"on_each_member's_sign": {"agree": 3, "disagree": 0}, "on_each_pair's_order": {"agree": 2, "disagree": 0, "too_close_to_tell": 1}}, "all methods": {"on_each_member's_sign": {"agree": 3, "disagree": 0}, "on_each_pair's_order": {"agree": 1, "disagree": 0, "too_close_to_tell": 2}}, "HSE06-D3(BJ) against r²SCAN+rVV10": {"on_each_member's_sign": {"agree": 3, "disagree": 0}, "on_each_pair's_order": {"agree": 2, "disagree": 0, "too_close_to_tell": 1}, "mean_difference": 0.0133, "mean_absolute_difference_as_percent_of_the_mean_size": 2.3, "mean_absolute_difference_in_changes_between_members_as_percent_of_their_mean_size": 42.6}, "rev-vdW-DF2 against r²SCAN+rVV10": {"on_each_member's_sign": {"agree": 3, "disagree": 0}, "on_each_pair's_order": {"agree": 2, "disagree": 0, "too_close_to_tell": 1}, "mean_difference": -0.117, "mean_absolute_difference_as_percent_of_the_mean_size": 3.7, "mean_absolute_difference_in_changes_between_members_as_percent_of_their_mean_size": 46.8}, "RPBE against r²SCAN+rVV10": {"on_each_member's_sign": {"agree": 3, "disagree": 0}, "on_each_pair's_order": {"agree": 2, "disagree": 0, "too_close_to_tell": 1}, "mean_difference": -0.27, "mean_absolute_difference_as_percent_of_the_mean_size": 8.5, "mean_absolute_difference_in_changes_between_members_as_percent_of_their_mean_size": 83.0}}}, {"quantity": "the reaction energy, in eV", "methods_and_checks": [{"for": ["Br* + H* → HBr(g), at facing atoms of two dimer rows (Si–Br and Si–H)", "CH₃* + H* → CH₄(g), at facing atoms of two dimer rows (Si–CH₃ and Si–H)", "I* + H* → HI(g), at facing atoms of two dimer rows (Si–I and Si–H)"], "about": "Plane-wave PAW DFT on slabs in VASP 6.6.1, with no zero-point terms. A learned potential proposed the structures, r²SCAN+rVV10 converged them, and any other method is a single point on those. This sort of step missed our check against measurements. Against 6 measured barriers to the desorption of H₂ from Si, Ge and diamond, and of HCl and HBr from Ge, with zero-point terms added and the lowest of our mechanisms for each, r²SCAN+rVV10 was off by 0.33 eV on average (15% of their mean size), and too high in 4. On the same structures the error was 0.34 eV (15%) in HSE06-D3(BJ), 0.43 eV (19%) in rev-vdW-DF2, 0.49 eV (21%) in RPBE. Of 8 differences over 0.3 eV between those cases, r²SCAN+rVV10 had the right sign in 8, and was off by 0.63 eV (39%) on average. Most of the references rest on desorption peaks with an assumed prefactor, and are uncertain by about 15%. The largest misses, on diamond, are each for one mechanism. These checks, and any counts of repeated searches, are from calculations in our DFT code, another code. On our DFT code's structures for 81 cases, VASP's barriers and energies differed from that code's by a mean 0.016 eV in r²SCAN+rVV10 (1.4% of their mean size), by 0.009 eV or less in HSE06-D3(BJ) and RPBE (under 1%), and by 0.031 eV in rev-vdW-DF2 (3%). In the 38 quickest of 64 cases that were repeated whole, r²SCAN+rVV10's values differed by a median 0.013 eV (1%). But three of those searches ended with another path or site, and had values up to fourfold, or 1.5 eV, apart. RPBE has no dispersion term, so can put a state that dispersion binds, as it does a large adsorbed molecule, far too high. The methods' agreement is therefore also counted without it."}, {"for": ["F* + H* → HF(g), at facing atoms of two dimer rows (Si–F and Si–H)"], "about": "Plane-wave PAW DFT on slabs in VASP 6.6.1, with no zero-point terms. A learned potential proposed the structures, r²SCAN+rVV10 converged them, and any other method is a single point on those. This sort of step missed our check against measurements. Against 6 measured barriers to the desorption of H₂ from Si, Ge and diamond, and of HCl and HBr from Ge, with zero-point terms added and the lowest of our mechanisms for each, r²SCAN+rVV10 was off by 0.33 eV on average (15% of their mean size), and too high in 4. On the same structures the error was 0.34 eV (15%) in HSE06-D3(BJ), 0.43 eV (19%) in rev-vdW-DF2, 0.49 eV (21%) in RPBE. Of 8 differences over 0.3 eV between those cases, r²SCAN+rVV10 had the right sign in 8, and was off by 0.63 eV (39%) on average. Most of the references rest on desorption peaks with an assumed prefactor, and are uncertain by about 15%. The largest misses, on diamond, are each for one mechanism. These checks, and any counts of repeated searches, are from calculations in our DFT code, another code. On our DFT code's structures for 81 cases, VASP's barriers and energies differed from that code's by a mean 0.016 eV in r²SCAN+rVV10 (1.4% of their mean size), by 0.009 eV or less in HSE06-D3(BJ) and RPBE (under 1%), and by 0.031 eV in rev-vdW-DF2 (3%). In the 38 quickest of 64 cases that were repeated whole, r²SCAN+rVV10's values differed by a median 0.013 eV (1%). But three of those searches ended with another path or site, and had values up to fourfold, or 1.5 eV, apart. RPBE has no dispersion term, so can put a state that dispersion binds, as it does a large adsorbed molecule, far too high. The methods' agreement is therefore also counted without it. A value “on a cluster” is a hybrid's on the slab, corrected to the named method on a cluster that is cut from it, and so isn't independent of that hybrid's."}], "members": [{"member": "Br* + H* → HBr(g), at facing atoms of two dimer rows (Si–Br and Si–H)", "r²SCAN+rVV10": 3.28, "HSE06-D3(BJ)": 3.3, "rev-vdW-DF2": 3.26, "RPBE": 2.84}, {"member": "CH₃* + H* → CH₄(g), at facing atoms of two dimer rows (Si–CH₃ and Si–H)", "r²SCAN+rVV10": 2.14, "HSE06-D3(BJ)": 2.14, "rev-vdW-DF2": 2.14, "RPBE": 1.75}, {"member": "F* + H* → HF(g), at facing atoms of two dimer rows (Si–F and Si–H)", "r²SCAN+rVV10": 3.37, "HSE06-D3(BJ)": 3.2, "rev-vdW-DF2": 3.28, "RPBE": 3.0}, {"member": "I* + H* → HI(g), at facing atoms of two dimer rows (Si–I and Si–H)", "r²SCAN+rVV10": 3.3, "HSE06-D3(BJ)": 3.41, "rev-vdW-DF2": 3.3, "RPBE": 2.82}], "agreement": {"margin": 0.03, "all methods but RPBE": {"on_each_member's_sign": {"agree": 4, "disagree": 0}, "on_each_pair's_order": {"agree": 3, "disagree": 2, "too_close_to_tell": 1}}, "all methods": {"on_each_member's_sign": {"agree": 4, "disagree": 0}, "on_each_pair's_order": {"agree": 3, "disagree": 2, "too_close_to_tell": 1}}, "HSE06-D3(BJ) against r²SCAN+rVV10": {"on_each_member's_sign": {"agree": 4, "disagree": 0}, "on_each_pair's_order": {"agree": 3, "disagree": 2, "too_close_to_tell": 1}, "mean_difference": -0.01, "mean_absolute_difference_as_percent_of_the_mean_size": 2.5, "mean_absolute_difference_in_changes_between_members_as_percent_of_their_mean_size": 23.2}, "rev-vdW-DF2 against r²SCAN+rVV10": {"on_each_member's_sign": {"agree": 4, "disagree": 0}, "on_each_pair's_order": {"agree": 3, "disagree": 0, "too_close_to_tell": 3}, "mean_difference": -0.0275, "mean_absolute_difference_as_percent_of_the_mean_size": 0.9, "mean_absolute_difference_in_changes_between_members_as_percent_of_their_mean_size": 7.8}, "RPBE against r²SCAN+rVV10": {"on_each_member's_sign": {"agree": 4, "disagree": 0}, "on_each_pair's_order": {"agree": 5, "disagree": 0, "too_close_to_tell": 1}, "mean_difference": -0.42, "mean_absolute_difference_as_percent_of_the_mean_size": 13.9, "mean_absolute_difference_in_changes_between_members_as_percent_of_their_mean_size": 10.2}}}]}